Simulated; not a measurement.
{"step": "HI* → H* + I*", "covered_by": "Si*, 18 in the cell, or 15.6 a nm²", "face": "NiSi₂(111)", "about": "Part of a network of reactions for the thermal atomic layer deposition of NiSi2 on itself. The slab was cut from the crystal at rev-vdW-DF2's lattice (a = 5.437 Å), and is 10.9 Å thick, with its lowest 50% of atoms held and Si outermost. In rev-vdW-DF2 it had the lowest surface energy of 18 endings of 9 low-index faces that aren't polar, each in its smallest cell, at chemical potentials midway between those of the film's equilibria with its two neighbouring solids. In rev-vdW-DF2's tests of this slab with Cl, CO and an adatom, a finer k-mesh than the energies' moved an energy of adsorption by up to 0.02 eV (2.5%), a wider cell (where the site was the same) by 0.009 eV (1.1%), and more held layers by 0.01 eV (1.2%), where the percentages are of those energies' mean size.", "method": "Plane-wave PAW DFT in our DFT code. rev-vdW-DF2 made the structures and vibrations, from starts that learned potentials proposed, and r²SCAN+rVV10, optB88-vdW and RPBE are single points on those structures. optB88-vdW is close kin to rev-vdW-DF2, so their agreement shows little. RPBE has no dispersion, so it binds large fragments too weakly, to the slab and to each other. A star marks what is adsorbed. Energies are electronic, with no zero-point energy unless they say so. PET-MAD ran with D3 dispersion. The slab is Ni36Si72, with its lowest 54 atoms held, in a cell of 1.15 nm² by 30 Å, with a dipole correction. Its k-mesh is 2×2 shifted for structures and 3×3 shifted for energies, which are extrapolated from a Gaussian smearing of 0.2 eV. Each energy had a search for lower electronic states. rev-vdW-DF2's also tested for a magnet, and the other methods have spin only where it found one. In a bond or a structure the slab's atoms are marked (s) and the layer's (l), and z is from the slab's highest atom under the layer alone. Atoms count as bonded within 1.22 times the sum of their covalent radii plus 0.1 Å, and hollows of different stacking aren't told apart. Wavenumbers are with the slab held still, so by the reduced mass the stretch of a bond to one of its atoms is too low, by up to about half where that atom is much the lighter. The layer is held still too, so the stretch of a heavy atom's bond to one of its light atoms can be several times too low. The layer serves as the surface. Its atoms stay near their places in the lowest arrangement found in which all touch the slab, and none of the slab's moves by over about 1.8 Å. Each energy is taken against that layer alone. Whatever the equation names is added to the whole layer. Whether such a layer would form, or last at a process's temperature, isn't tested here. Each reactant and product is at its lowest found, in a cell of its own with the whole layer.", "the_layer_alone_in_rev-vdW-DF2": {"copies_by_their_bonds": {"Si to 1 Ni and 3 Si": 9, "Si to 1 Si": 9}, "contacts_of_bonding_length_between_copies": {"Si–Si": 27}}, "search": "The learned potential PET-MAD began 18 scans and 40 guesses with the bonds half made, and refined the lowest. DFT tried 2 of its lowest paths, and a lower one may exist. Moves between sites are taken to be faster than the step.", "known_errors": ["Against 15 barriers of small molecules on Ru, Rh, Ir and NiAl, derived from measurements (three are those of functionals that match molecular beams, one of them RPBE), the mean absolute error was 0.41 eV (46% of the mean size) in rev-vdW-DF2, 0.50 (55%) in r²SCAN+rVV10, 0.35 (39%) in optB88-vdW and 0.16 (18%) in RPBE. On average rev-vdW-DF2 put the 7 from the gas 0.56 eV (77%) too low, the 5 splittings on the surface 0.29 eV (31%) too low and the 3 recombinations 0.28 eV (22%) too high. In rev-vdW-DF2, 29 differences between them of over 0.2 eV (0.87 on average) were 58% off, and 86% had the right sign. So rev-vdW-DF2 missed our pass mark (0.2 eV and 25%, with differences under 50% off and 85% right in sign). RPBE met it. Trends between faces are barely tested. No measured case had a halogen, a precursor or a large ligand, or was on Mo or a silicide.", "That check is of clean faces. Among spectators only two values were checked, water's binding among O on Ru and CO's barrier to burning among O on Rh (with 0.44 of a layer, against the measured 0.5), and the mean absolute error was 0.18 eV (20% of the mean size) in rev-vdW-DF2, 0.33 (37%) in r²SCAN+rVV10, 0.18 (21%) in optB88-vdW and 0.27 (30%) in RPBE. These are too few for a pass.", "A lower arrangement may exist. A fragment that is no step's reactant has seldom had such a start.", "Of 161 random states and tops on covered faces, a search twice as long from another seed found one lower by over 0.1 eV for 29 (18%), by 1.12 eV at most, and only a higher one for 25. It found one for 1 of the 2 that had none.", "In 14 random cases with no spin in the narrower cells, VASP's r²SCAN+rVV10 gave the saddles' heights over their two ends within 0.008 eV of this program's on average (1.0% of their mean size), and 0.04 eV at worst."], "outcome": "On the lowest proposed path DFT found no saddle, and its start relaxed straight to the products. The top is no stationary point: DFT relaxed it with its reacting coordinates held where PET-MAD's path was highest, and with springs on any other bond within the adsorbate that was about to part.", "reaction_energy_eV": {"covered": {"rev-vdW-DF2": -1.22, "r²SCAN+rVV10": -1.34, "optB88-vdW": -1.25, "RPBE": -1.07, "range": "0.27 eV, 22% of their mean size (0.12 eV without RPBE)", "signs": "agree"}, "clean": {"rev-vdW-DF2": -1.39, "r²SCAN+rVV10": -1.64, "optB88-vdW": -1.43, "RPBE": -1.32}}, "in_rev-vdW-DF2": {"apart": {"HI*": "no bond to the slab", "H*": "H to 1 Si", "I*": "I to 1 Si"}, "along_the_path": {"top": {"eV_against_the_top_on_the_structures_mesh": 0.0, "parting_I1–H2_Å": 2.01, "bonded": "H to 1 Si"}, "after": {"eV_against_the_top_on_the_structures_mesh": -0.98, "parting_I1–H2_Å": 3.99, "bonded": "I to 1 Si; H to 1 Si"}}, "at_the_top": {"bonds_to_the_slab_Å": {"H2–Si(l)": [1.67]}, "own_bonds_Å": {"I1–H2": 2.01}, "bader_charge_e": -0.53, "bader_charges_e": {"I1": -0.27, "H2": -0.26}, "work_function_eV": {"the_layer_alone": 4.77, "with_it": 5.09}, "wavenumbers_cm-1": "119i 11 81 249 536 997", "structure_Å": "I1 0.00 0.00 5.33; H2 1.01 1.24 4.11; Si(l) 1.50 1.76 2.60"}}, "notes": ["Where a top lies below the reactants or the products, the barrier is only the rise to the higher of those."], "doubts": ["Some of these results are doubtful; see the notes after them."], "notes_on_the_results": {"doubts": ["In rev-vdW-DF2 3 of 4 starts of HI* didn't stay as they were. The lowest of those became H* + I*, 1.23 eV below the given state, which may be short-lived.", "In rev-vdW-DF2 3 of 5 starts of HI* on the clean face didn't stay as they were. The lowest of those became H* + I*, 1.34 eV below the given state, which may be short-lived."]}, "run_times": ["a search for a fragment's layers with the learned potential PET-MAD (129 atoms): 3,088 s on 16 vCPUs (AMD EPYC).", "anneals by molecular dynamics, and relaxations with a learned potential, and not DFT (126 atoms): 99 s on one shared H100.", "relaxations with a learned potential, and not DFT (126 atoms): 1 s on one shared H100.", "rev-vdW-DF2 relaxation of a slab in our DFT code (126 atoms): 89 s on 16 vCPUs (AMD EPYC).", "rev-vdW-DF2 single point on a slab in our DFT code, with a search for lower electronic states, 4 runs (126 to 128 atoms): 62 to 525 s each on 16 vCPUs (AMD EPYC, Intel Xeon).", "a search for a fragment's poses with the learned potential PET-MAD (128 atoms): 252 s on 16 vCPUs (Intel Xeon).", "a search for a step's saddles with the learned potential PET-MAD (128 atoms): 1,535 s on 16 vCPUs (AMD EPYC).", "rev-vdW-DF2 search for a saddle and its ends in our DFT code, with the learned potential PET-MAD choosing the steps (128 atoms): 1,034 s on 16 vCPUs (Intel Xeon).", "r²SCAN+rVV10 single point on a slab in our DFT code, with a search for lower electronic states, 2 runs (126 to 128 atoms): 443 to 683 s each on 16 vCPUs (Intel Xeon).", "optB88-vdW single point on a slab in our DFT code, with a search for lower electronic states, 2 runs (126 to 128 atoms): 143 to 145 s each on 16 vCPUs (Intel Xeon).", "RPBE single point on a slab in our DFT code, with a search for lower electronic states, 2 runs (126 to 128 atoms): 53 to 61 s each on 16 vCPUs (AMD EPYC).", "rev-vdW-DF2 force constants of an adsorbate by finite differences in our DFT code (128 atoms): 437 s on 16 vCPUs (Intel Xeon)."]}